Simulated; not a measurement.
{"formula": "AuCd", "space_group": "Pm-3m", "property": "Mössbauer parameters", "of": {"nucleus": "197Au"}, "method": {"name": "r²SCAN", "program": "dft", "known_error": "In our tests on ten salts, and no alloy, its splittings missed the measured ones by 0.4 mm/s on average, and by as much where they were small."}, "notes": ["The parameters are for atoms at rest. They are calculated with harder PAW data than usual. Velocities are for the γ ray of 77.3 keV.", "The values leave out spin–orbit coupling."], "values": {"sites": {"Au": {"isomer_shift_mm_per_s": null, "quadrupole_splitting_mm_per_s": 0}}}, "structure": {"cell": {"a": 3.352}, "sites": [["Au", "1a", 0, 0, 0], ["Cd", "1b", 0.5, 0.5, 0.5]], "relaxed_in": "r²SCAN", "starting_structure": "a calculated one from the Materials Project"}, "ground_state": {"method": "r²SCAN", "program": "dft", "energy_above_hull_meV_per_atom": 5, "magnetic_order": "none"}, "notes_on_the_results": {"notes": ["At Au the isomer shift comes out as +2.01 mm/s.", "By Löwdin's projections, Au's d orbitals hold 9.83 electrons. These counts move charge from anions to cations, so they compare only between sites with like neighbours, and to about 0.03 electron.", "The isomer shift is against a source in Pt, from the density at the nucleus by a straight line that is fitted to the measured shifts of 12 sites. It misses those by nearly a fifth of their range, so the shift isn't given as a value.", "The remaining notes are on the crystal's structure and ground state.", "The crystal lies 5 meV per atom above another structure of this formula, a measured one (COD 1510073) in space group P31m."]}, "run_times": {"this_property": ["r²SCAN single point with electric field gradients, 2 runs (2 atoms, 800 eV cutoff): 12 s (9,826 k-points) and 28 s (27,436 k-points) on 4 vCPUs (AMD EPYC).", "r²SCAN single point (2 atoms, 5,488 k-points): 6 s on 4 vCPUs (AMD EPYC).", "Together these used 3.1 vCPU-minutes."]}}